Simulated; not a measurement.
{"formula": "Pb5Ge3O11", "space_group": "P3", "property": "relaxed structure and ground state", "method": {"name": "r²SCAN", "program": "VASP 6.6.1", "in_general": "The crystal is relaxed with density functional theory in VASP, a plane-wave PAW code, using r²SCAN, a meta-GGA functional, with spin. DFT starts from a learned potential's guess (PET-MAD or PET-OMat) where that lies near the starting structure, and from the starting structure too where the guess goes far. A few collinear magnetic orders are tried wherever a moment survives, and the relaxation keeps the starting symmetry unless such an order lowers it. All this is at 0 K, for perfectly ordered crystals, without zero-point energy, spin–orbit coupling, a Hubbard U or long-range dispersion forces. VASP gives the energies, forces and stresses, and our own optimiser moves the atoms and the cell, with the stress corrected for the finite cutoff.", "caveats": ["Spin–orbit coupling, which is left out, may narrow this gap. In our tests on 186 insulators with lead, pooled over methods from PBE and r²SCAN to hybrids and G₀W₀, it took 0.3 eV off the gap in the median, and up to 1.4."]}, "values": {"volume_Å3_per_atom": 17.3, "density_g_per_cm3": 7.22, "formation_energy_eV_per_atom": -1.555, "cohesive_energy_eV_per_atom": 4.53, "band_gap_eV": 2.82, "least_direct_gap_eV": 2.88, "magnetic_order": "none"}, "structure": {"cell": {"a": 10.297, "c": 10.74}, "sites": [["Pb", "1a", 0, 0, 0], ["Pb", "1a", 0, 0, 0.3275], ["Pb", "1a", 0, 0, 0.6498], ["Pb", "1b", "1/3", "2/3", 0.325], ["Pb", "1b", "1/3", "2/3", 0.6669], ["Pb", "1b", "1/3", "2/3", 0.9911], ["Pb", "3d", 0.397, 0.0605, 0.5107], ["Pb", "3d", 0.408, 0.0802, 0.1441], ["Pb", "3d", 0.4116, 0.3393, 0.8484], ["Ge", "3d", 0.0555, 0.7162, 0.1699], ["Ge", "3d", 0.0523, 0.3269, 0.8327], ["Ge", "3d", 0.0649, 0.7093, 0.4733], ["O", "3d", 0.0233, 0.6229, 0.3199], ["O", "3d", 0.0833, 0.8326, 0.8681], ["O", "3d", 0.1521, 0.5249, 0.8314], ["O", "3d", 0.1684, 0.4194, 0.1579], ["O", "3d", 0.1689, 0.1645, 0.4898], ["O", "3d", 0.1921, 0.144, 0.1612], ["O", "3d", 0.1941, 0.4587, 0.4753], ["O", "3d", 0.2877, 0.0393, 0.6915], ["O", "3d", 0.356, 0.0945, 0.9435], ["O", "3d", 0.4299, 0.4211, 0.0604], ["O", "3d", 0.4335, 0.4292, 0.5844]], "relaxed_in": "r²SCAN", "starting_structure": "a measured one from the Crystallography Open Database", "before_relaxation": {"space_group": "P3", "cell": {"a": 10.229, "c": 10.663}, "sites": [["Pb", "1a", 0, 0, 0], ["Pb", "1a", 0, 0, 0.3237], ["Pb", "1a", 0, 0, 0.6526], ["Pb", "1b", "1/3", "2/3", 0.3255], ["Pb", "1b", "1/3", "2/3", 0.6631], ["Pb", "1b", "1/3", "2/3", 0.9866], ["Pb", "3d", 0.3967, 0.0619, 0.5056], ["Pb", "3d", 0.4098, 0.0801, 0.1395], ["Pb", "3d", 0.4155, 0.3394, 0.8396], ["Ge", "3d", 0.0526, 0.715, 0.1665], ["Ge", "3d", 0.0536, 0.3258, 0.8255], ["Ge", "3d", 0.0627, 0.7098, 0.4707], ["O", "3d", 0.0218, 0.6218, 0.3171], ["O", "3d", 0.0808, 0.8297, 0.8602], ["O", "3d", 0.1507, 0.5223, 0.8276], ["O", "3d", 0.1659, 0.4175, 0.1643], ["O", "3d", 0.1685, 0.1623, 0.491], ["O", "3d", 0.1873, 0.1429, 0.1617], ["O", "3d", 0.1933, 0.4562, 0.4816], ["O", "3d", 0.2938, 0.0454, 0.6898], ["O", "3d", 0.3482, 0.0913, 0.9431], ["O", "3d", 0.425, 0.4213, 0.0585], ["O", "3d", 0.4408, 0.4292, 0.5841]]}}, "measured": ["Measured at 298 K: a = 10.229 Å and c = 10.663 Å (Baikie et al., Acta Crystallographica B, 2010; COD 2104666). The relaxed volume is 2.1% larger. In the measured cell, the relaxed fractional coordinates put every atom within 0.10 Å of its measured place."], "notes_on_the_results": {"notes": ["Relaxed Pb₅Ge₃O₁₁: space group P3, 57 atoms in the primitive cell, 17.30 Å³ per atom, 7.22 g/cm³", "Neighbours: Pb1 has 6 O (3 at 2.49 and 3 at 2.68 Å). Pb2 has 6 O (3 at 2.45 and 3 at 2.52 Å) [distorted PbO₆ trigonal prism]. Pb3, Pb5 and Pb6 have 6 O (3 at 2.41 to 2.45 and 3 at 2.79 to 2.87 Å) [3 more O at 3.22 to 3.27 Å]. Pb4 has 9 O (3 at 2.49, 3 at 2.87 and 3 at 2.99 Å). Pb7 has 3 O (1 at 2.20, 1 at 2.28 and 1 at 2.30 Å) [PbO₃ trigonal pyramid]. Pb8 has 4 O at 2.24 to 2.62 Å [PbO₄, all to one side, with angles of 78 to 162°]. Pb9 has 5 O at 2.21 to 2.96 Å [1 more O at 3.17 Å]. Ge1, Ge2 and Ge3 have 4 O at 1.73 to 1.82 Å [GeO₄ tetrahedron, angles 102 to 116°]. O1 has 2 Ge at 1.82 Å (127° apart) and 1 Pb at 2.99 Å. O2, O8 and O11 have 1 Ge at 1.75 to 1.76 Å and 2 Pb (1 at 2.20 to 2.28 and 1 at 2.68 to 2.96 Å). O3 and O6 have 1 Ge at 1.74 to 1.77 Å and 3 Pb at 2.41 to 2.70 Å. O4 has 1 Ge at 1.76 Å and 3 Pb (1 at 2.25 and 2 at 2.87 Å). O5, O9 and O10 have 1 Ge at 1.73 to 1.77 Å and 2 Pb at 2.24 to 2.51 Å. O7 has 1 Ge at 1.78 Å and 3 Pb (1 at 2.30, 1 at 2.49 and 1 at 2.79 Å). The shortest Ge–Ge distance is 3.26 Å, Pb–Ge 3.40 Å and Pb–Pb 3.46 Å.", "Formation energy: −1.555 eV per atom, from fcc Pb (space group Fm-3m), Ge (space group Fd-3m) and O₂ molecules.", "Magnetism: no moments survive from a start with parallel spins.", "Band gap (r²SCAN): 2.82 eV, indirect, from A to L. The least direct gap is 2.88 eV, at L. Spin–orbit coupling, which is left out, may narrow this gap. In our tests on 186 insulators with lead, pooled over methods from PBE and r²SCAN to hybrids and G₀W₀, it took 0.3 eV off the gap in the median, and up to 1.4."]}, "run_times": {"this_calculation": ["The learned potential PET-MAD, first guess at the structure, which DFT may not use (57 atoms): 19 s on 4 vCPUs (Intel Xeon).", "VASP, r²SCAN single point, 2 runs (57 atoms): 18 min (9 k-points, spin-polarised, light settings) and 29 min (3×3×3 k-mesh) on 16 vCPUs (Intel Xeon).", "The learned potential PET-OMat, finite-difference Hessian to precondition DFT's relaxation (57 atoms): 27 s on 4 vCPUs (Intel Xeon).", "VASP, r²SCAN relaxation (57 atoms, 9 k-points, 8 steps): 81 min on 16 vCPUs (Intel Xeon).", "VASP, r²SCAN single point with band energies (57 atoms, 12 k-points, bands at 30 k-points): 78 min on 16 vCPUs (AMD EPYC).", "Together these used 55 vCPU-hours."]}}